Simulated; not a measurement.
{"formula": "C3H10BaNO9P3", "space_group": "P-1", "property": "electric field gradients and quadrupole couplings", "method": {"name": "r²SCAN+rVV10", "program": "dft", "known_error": "In our tests on 74 crystals, 83 quadrupole couplings of various elements lay typically 10% from the measured ones, and within 25% four times in five, though small ones can be far off."}, "notes": ["The gradients are for atoms at rest. Vzz is the tensor's principal value of largest size. A coupling is the size of eQVzz/h, for the isotope's tabulated quadrupole moment Q (Stone, IAEA, INDC(NDS)-0833, 2021). A site's number counts its element's sites in the structure's order.", "Our tests had no ²H, and no ¹⁴N in a molecule. Where water or a CH₃, NH₃ or NH₄ group turns, a measured coupling is an average, and can be far smaller.", "The remaining notes are on the crystal's structure and ground state.", "The gap in r²SCAN+rVV10 is typically 20 to 30% too narrow, by our tests."], "caution": "Some of these results are doubtful; see the notes after them.", "values": {"sites": {"Ba": {"Vzz_1e21_V_per_m2": 7.12, "asymmetry": 0.61, "isotope": "137Ba", "quadrupole_coupling_size_MHz": 40.6, "highest_NQR_line_MHz": 21.5}, "C1": {"Vzz_1e21_V_per_m2": 4.42, "asymmetry": 0.09}, "C2": {"Vzz_1e21_V_per_m2": 4.37, "asymmetry": 0.08}, "C3": {"Vzz_1e21_V_per_m2": 4.21, "asymmetry": 0.06}, "P1": {"Vzz_1e21_V_per_m2": -3.01, "asymmetry": 0.8}, "P2": {"Vzz_1e21_V_per_m2": -3.95, "asymmetry": 0.86}, "P3": {"Vzz_1e21_V_per_m2": 3.44, "asymmetry": 0.79}, "O1": {"Vzz_1e21_V_per_m2": 7.07, "asymmetry": 0.13, "isotope": "17O", "quadrupole_coupling_size_MHz": 4.38, "highest_NQR_line_MHz": 1.31}, "O2": {"Vzz_1e21_V_per_m2": 6.88, "asymmetry": 0.07, "isotope": "17O", "quadrupole_coupling_size_MHz": 4.26, "highest_NQR_line_MHz": 1.28}, "O3": {"Vzz_1e21_V_per_m2": 7.39, "asymmetry": 0.15, "isotope": "17O", "quadrupole_coupling_size_MHz": 4.57, "highest_NQR_line_MHz": 1.37}, "O4": {"Vzz_1e21_V_per_m2": 7.39, "asymmetry": 0.1, "isotope": "17O", "quadrupole_coupling_size_MHz": 4.57, "highest_NQR_line_MHz": 1.37}, "O5": {"Vzz_1e21_V_per_m2": 10.5, "asymmetry": 0.78, "isotope": "17O", "quadrupole_coupling_size_MHz": 6.48, "highest_NQR_line_MHz": 1.78}, "O6": {"Vzz_1e21_V_per_m2": 7.77, "asymmetry": 0.23, "isotope": "17O", "quadrupole_coupling_size_MHz": 4.81, "highest_NQR_line_MHz": 1.43}, "O7": {"Vzz_1e21_V_per_m2": 9.97, "asymmetry": 0.73, "isotope": "17O", "quadrupole_coupling_size_MHz": 6.17, "highest_NQR_line_MHz": 1.71}, "O8": {"Vzz_1e21_V_per_m2": 11.4, "asymmetry": 0.94, "isotope": "17O", "quadrupole_coupling_size_MHz": 7.04, "highest_NQR_line_MHz": 1.88}, "O9": {"Vzz_1e21_V_per_m2": 7.25, "asymmetry": 0.15, "isotope": "17O", "quadrupole_coupling_size_MHz": 4.48, "highest_NQR_line_MHz": 1.34}, "N": {"Vzz_1e21_V_per_m2": -1.98, "asymmetry": 0.16, "Vzz_axis": "towards a neighbouring H", "isotope": "14N", "quadrupole_coupling_size_MHz": 0.977, "highest_NQR_line_MHz": 0.772}, "H1": {"Vzz_1e21_V_per_m2": 2.6, "asymmetry": 0.1, "isotope": "2H", "quadrupole_coupling_size_MHz": 0.18, "highest_NQR_line_MHz": 0.139}, "H2": {"Vzz_1e21_V_per_m2": 2.6, "asymmetry": 0.12, "isotope": "2H", "quadrupole_coupling_size_MHz": 0.18, "highest_NQR_line_MHz": 0.14}, "H3": {"Vzz_1e21_V_per_m2": 2.2, "asymmetry": 0.13, "isotope": "2H", "quadrupole_coupling_size_MHz": 0.152, "highest_NQR_line_MHz": 0.119}, "H4": {"Vzz_1e21_V_per_m2": 2.69, "asymmetry": 0.09, "isotope": "2H", "quadrupole_coupling_size_MHz": 0.186, "highest_NQR_line_MHz": 0.144}, "H5": {"Vzz_1e21_V_per_m2": 2.85, "asymmetry": 0.02, "isotope": "2H", "quadrupole_coupling_size_MHz": 0.197, "highest_NQR_line_MHz": 0.148}, "H6": {"Vzz_1e21_V_per_m2": 2.55, "asymmetry": 0.09, "isotope": "2H", "quadrupole_coupling_size_MHz": 0.176, "highest_NQR_line_MHz": 0.136}, "H7": {"Vzz_1e21_V_per_m2": 2.61, "asymmetry": 0.1, "isotope": "2H", "quadrupole_coupling_size_MHz": 0.181, "highest_NQR_line_MHz": 0.14}, "H8": {"Vzz_1e21_V_per_m2": 2.6, "asymmetry": 0.14, "isotope": "2H", "quadrupole_coupling_size_MHz": 0.18, "highest_NQR_line_MHz": 0.141}, "H9": {"Vzz_1e21_V_per_m2": 1.84, "asymmetry": 0.17, "isotope": "2H", "quadrupole_coupling_size_MHz": 0.127, "highest_NQR_line_MHz": 0.101}, "H10": {"Vzz_1e21_V_per_m2": 2.53, "asymmetry": 0.11, "isotope": "2H", "quadrupole_coupling_size_MHz": 0.175, "highest_NQR_line_MHz": 0.136}}}, "structure": {"cell": {"a": 7.608, "b": 8.37, "c": 9.108, "alpha": 101.88, "beta": 96.12, "gamma": 107.34}, "sites": [["Ba", "2i", 0.1053, 0.2756, 0.4435], ["C", "2i", 0.0834, 0.7164, 0.1298], ["C", "2i", 0.3546, 0.6646, 0.0233], ["C", "2i", 0.4055, 0.8411, 0.2915], ["P", "2i", 0.0161, 0.1102, 0.8154], ["P", "2i", 0.2922, 0.6646, 0.8233], ["P", "2i", 0.3736, 0.6849, 0.4077], ["O", "2i", 0.0675, 0.0963, 0.6602], ["O", "2i", 0.1079, 0.6937, 0.8001], ["O", "2i", 0.1312, 0.0514, 0.1705], ["O", "2i", 0.186, 0.6486, 0.4557], ["O", "2i", 0.1985, 0.1665, 0.9389], ["O", "2i", 0.3059, 0.4972, 0.7307], ["O", "2i", 0.3734, 0.5089, 0.304], ["O", "2i", 0.4592, 0.8231, 0.8067], ["O", "2i", 0.4555, 0.2362, 0.4673], ["N", "2i", 0.2908, 0.787, 0.1337], ["H", "2i", 0.0221, 0.6531, 0.0107], ["H", "2i", 0.0577, 0.6237, 0.1999], ["H", "2i", 0.1741, 0.1255, 0.0351], ["H", "2i", 0.2926, 0.5354, 0.039], ["H", "2i", 0.314, 0.9011, 0.1005], ["H", "2i", 0.3741, 0.9523, 0.3545], ["H", "2i", 0.4476, 0.1152, 0.7207], ["H", "2i", 0.4979, 0.8006, 0.7043], ["H", "2i", 0.5043, 0.5044, 0.2871], ["H", "2i", 0.5066, 0.7022, 0.0529]], "relaxed_in": "r²SCAN+rVV10", "starting_structure": "a measured one from the Crystallography Open Database"}, "ground_state": {"method": "r²SCAN+rVV10", "program": "dft", "energy_above_hull_meV_per_atom": 116, "magnetic_order": "none"}, "notes_on_the_results": {"notes": ["By Löwdin's projections, N's p orbital along the axis of Vzz holds 1.35 electrons, and the two across it 1.22 each on average. These counts move charge from anions to cations, so they compare only between sites with like neighbours, and to about 0.03 electron. In our tests an imbalance of under 0.2 electron followed the gradient poorly.", "Where the asymmetry is near 1, Vzz's sign and axis say little."]}, "run_times": {"this_property": ["r²SCAN+rVV10 single point with electric field gradients (54 atoms, 80 k-points): 24 s on 16 vCPUs (AMD EPYC).", "r²SCAN+rVV10 single point (54 atoms, 80 k-points): 41 s on 16 vCPUs (AMD EPYC).", "Together these used 17 vCPU-minutes."]}}